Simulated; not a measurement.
{"formula": "AuSn2", "space_group": "Pbca", "property": "optical response and colour of a metal", "method": {"name": "r²SCAN", "program": "dft", "known_error": "In our tests on 21 metals, its reflectance near 633 nm missed the measured one by 4 percentage points in the median, but by 19 to 28 in copper, TiN and AuAl₂, and in an earlier test by 38 in VN."}, "notes": ["The spectrum is that of independent particles, without local fields or spin–orbit coupling. The free electrons' damping isn't calculated, but taken as 0.1 eV. The transitions between bands are smeared by 0.1 eV, and their lifetimes, which would smooth peaks and dips, are left out.", "A reflectance is a flat surface's at normal incidence, and the colour is that of its mirror reflection in daylight. They and ε are means over polarisations. The film is free-standing and has that mean ε, and the sunlight is AM1.5G. The sphere is far smaller than the wavelength, and a value for a range is a mean over photon energy.", "r²SCAN puts the filled d bands of Au too high, so any transitions from them begin too low, in a true metal by some tenths of an eV.", "The lowest plasmon is taken as the first energy at which ε₁ rises through zero with an ε₂ under 2, or under 5 if that zero is sharp. The strongest peak of energy loss can lie far higher. Over 8 eV ε₁ often grazes zero, so the plasmon can be many eV wide, and another zero could have counted. Its energy hasn't been tested against measurement.", "The remaining notes are on the crystal's structure and ground state.", "r²SCAN puts grey tin, the reference for Sn, about 0.1 eV per atom too far below white tin, the metal (against the real difference in Mehl et al., arXiv:2010.07168). So a metal's formation energy can be about 0.1 eV too high for each Sn atom, as our fit to measured intermetallics also finds, with a wide scatter. That changes its energy above the hull only where elemental Sn is a competing phase."], "structure": {"cell": {"a": 6.95, "b": 7.071, "c": 12.044}, "sites": [["Au", "8c", 0.0105, 0.118, 0.1188], ["Sn", "8c", 0.1282, 0.0179, 0.6732], ["Sn", "8c", 0.1452, 0.2592, 0.412]], "relaxed_in": "r²SCAN", "starting_structure": "a measured one from the Crystallography Open Database"}, "values": {"unscreened_plasma_energy_of_free_electrons_eV": 3.46, "least_unscreened_plasma_energy_over_polarisations_eV": 2.89, "polarisation_of_plasmon_and_onset": "along a", "lowest_plasmon_eV": 12.76, "interband_onset_eV": null, "reflectance_percent": {"450 nm": 71, "550 nm": 70, "633 nm": 70, "650 nm": 69}, "permittivity_at_633_nm": {"ε1": -13, "ε2": 37}, "interband_ε2": {"0.5 eV": 91, "0.75 eV": 75, "1 eV": 75, "1.25 eV": 56, "1.5 eV": 43, "2 eV": 36, "3 eV": 15, "5 eV": 3.9}, "plasmonic_quality_−ε1/ε2_at_633_nm": 0.36, "colour_CIELAB": {"L*": 87, "a*": 0, "b*": -1, "C*": 1}, "sunlight_absorbed_by_an_opaque_piece_percent": 30, "daylight_through_a_10_nm_film_percent": 12, "width_of_hyperbolic_range_eV": 0.0, "absorption_of_a_small_sphere_in_water_um2_per_um3": {"400 to 700 nm": 9.4, "700 to 1350 nm": 2.9}, "mean_interband_ε2_from_800_to_2500_nm": 67}, "ground_state": {"method": "r²SCAN", "program": "dft", "energy_above_hull_meV_per_atom": 8, "magnetic_order": "none"}, "notes_on_the_results": {"notes": ["The free electrons' plasma energy is 3.46 eV (3.7 along a, 3.7 along b and 2.9 along c). The plasmon is given for light polarised along a, where the crystal conducts best. That polarisation's ε₁ first rises through zero at 0.78 eV, but with an ε₂ of 67 that is too damped to count as a plasmon. The lowest zero that is sharp, or has little loss, is the plasmon at 12.76 eV.", "For light polarised along a, the ε₂ of the transitions between bands is already over 1 at 0.3 eV, the lowest energy that is looked at, so no onset is given. A clear window, in which it stays under 1 just above the plasmon, is looked for only where the plasmon lies under 5 eV.", "At 633 nm, depending on the polarisation, it reflects 73% along a, 70% along b and 66% along c, a contrast of 7 points.", "The absorption of a small sphere of it in water has no strong, clear peak between 0.5 and 5 eV, but rises to 123 μm² per μm³ by 5 eV. The sphere's plasmon needs ε₁ near −3.5 and a small ε₂.", "From 0.3 eV, the lowest energy that is looked at, to 0.77 eV, ε₁ is negative for one polarisation and positive for another, and that is the widest of several such stretches. But to count as hyperbolic it has to be larger in size than ε₂ in both, and no such range is 0.05 eV wide. Within that stretch it comes nearest at 0.56 eV, where ε is −20 + 84i along a, −2.4 + 89i along b and 23 + 97i along c."]}, "run_times": {"this_property": ["r²SCAN single point with independent-particle optics (24 atoms, 100 k-points, 164 empty bands): 2.6 h on 16 vCPUs (AMD EPYC)."]}}